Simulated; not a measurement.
{"formula": "AuTa2Se6", "space_group": "C2/m", "property": "optical response and colour of a metal", "method": {"name": "r²SCAN+rVV10", "program": "dft", "known_error": "In our tests on 21 metals, its reflectance near 633 nm missed the measured one by 4 percentage points in the median, but by 19 to 28 in copper, TiN and AuAl₂, and in an earlier test by 38 in VN."}, "notes": ["The spectrum is that of independent particles, without local fields or spin–orbit coupling. The free electrons' damping isn't calculated, but taken as 0.1 eV. The transitions between bands are smeared by 0.1 eV, and their lifetimes, which would smooth peaks and dips, are left out.", "A reflectance is a flat surface's at normal incidence, and the colour is that of its mirror reflection in daylight. They and ε are means over polarisations. The film is free-standing and has that mean ε, and the sunlight is AM1.5G. The sphere is far smaller than the wavelength, and a value for a range is a mean over photon energy.", "Local fields would change ε most for light polarised perpendicular to its layers.", "The lowest plasmon is taken as the first energy at which ε₁ rises through zero with an ε₂ under 2, or under 5 if that zero is sharp. The strongest peak of energy loss can lie far higher. Over 8 eV ε₁ often grazes zero, so the plasmon can be many eV wide, and another zero could have counted. Its energy hasn't been tested against measurement."], "structure": {"cell": {"a": 12.614, "b": 3.419, "c": 10.57, "beta": 115.99}, "sites": [["Au", "2a", 0, 0, 0], ["Ta", "4i", 0.3162, 0, 0.7063], ["Se", "4i", 0.0124, 0, 0.2444], ["Se", "4i", 0.2226, 0, 0.1322], ["Se", "4i", 0.3407, 0, 0.4594]], "relaxed_in": "r²SCAN+rVV10", "starting_structure": "a calculated one from the Alexandria database"}, "values": {"unscreened_plasma_energy_of_free_electrons_eV": 2.02, "least_unscreened_plasma_energy_over_polarisations_eV": 0.66, "polarisation_of_plasmon_and_onset": "in the direction in which the crystal conducts best", "lowest_plasmon_eV": 20.23, "interband_onset_eV": null, "reflectance_percent": {"450 nm": 38, "550 nm": 37, "633 nm": 36, "650 nm": 35}, "permittivity_at_633_nm": {"ε1": 12, "ε2": 7.7}, "interband_ε2": {"0.5 eV": 15, "0.75 eV": 12, "1 eV": 11, "1.25 eV": 7.3, "1.5 eV": 5.6, "2 eV": 8.3, "3 eV": 7.5, "5 eV": 13}, "colour_CIELAB": {"L*": 67, "a*": -1, "b*": -1, "C*": 1}, "sunlight_absorbed_by_an_opaque_piece_percent": 63, "daylight_through_a_10_nm_film_percent": 37, "width_of_hyperbolic_range_eV": 0.48, "absorption_of_a_small_sphere_in_water_um2_per_um3": {"400 to 700 nm": 10, "700 to 1350 nm": 6.0}, "mean_interband_ε2_from_800_to_2500_nm": 10}, "ground_state": {"method": "r²SCAN+rVV10", "program": "dft", "energy_above_hull_meV_per_atom": 19, "magnetic_order": "none"}, "notes_on_the_results": {"notes": ["The free electrons' plasma energy is 2.02 eV (3.2 along b, 1.2 at 55° from a and 0.7 at 29° from c). The plasmon is given for light polarised in the direction in which the crystal conducts best. That polarisation's ε₁ first rises through zero at 1.17 eV, but with an ε₂ of 5.3 that is too damped to count as a plasmon. The lowest zero that is sharp, or has little loss, is the plasmon at 20.23 eV.", "Up to 8 eV, the mean ε₂ of the transitions between bands has local peaks of 13 at 2.5 eV and 13 at 5.0 eV. For light polarised in the direction in which the crystal conducts best, the ε₂ of the transitions between bands is already over 1 at 0.3 eV, the lowest energy that is looked at, so no onset is given. A clear window, in which it stays under 1 just above the plasmon, is looked for only where the plasmon lies under 5 eV.", "At 633 nm, by axis, ε is 8.3 + 9.0i along b, 12 + 2.9i at 11° from a and 17 + 11i at 37° from c. Depending on the polarisation, the reflectance runs from 31 to 42%, a contrast of 11 points.", "Between 0.5 and 5 eV, a small sphere of it in water absorbs with its most prominent peak at 1.12 eV, where its cross-section for each volume is 8.4 μm² per μm³ and ε is −1.5 + 6.0i for the polarisation that absorbs most. By 5 eV that cross-section has risen further, to 33. The sphere's plasmon needs ε₁ near −3.5 and a small ε₂.", "From 0.3 eV, the lowest energy that is looked at, to 0.78 eV the crystal is hyperbolic: ε₁ is negative for one polarisation and positive for another, and in both larger in size than ε₂. The loss matters least at 0.36 eV, where ε is −66 + 48i along b and 12 + 2.2i at 12° from a. Its upper end is set by the negative ε₁, and just beyond it ε is −11 + 11i along b."]}, "run_times": {"this_property": ["r²SCAN+rVV10 single point with independent-particle optics (9 atoms, 300 k-points, 139 bands, k·p interpolation between the k-points): 44 s on 16 vCPUs (AMD EPYC)."]}}